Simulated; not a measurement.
{"formula": "Ba7PdAg4", "space_group": "Cm", "property": "plasma frequency and Fermi velocity", "method": {"name": "r²SCAN", "program": "The DFT code and BoltzTraP2 26.3.1", "known_error": "In our tests on 28 metals, its plasma frequencies missed the measured ones by 13% in the median and were mostly too high, most of all in the magnets Fe and FeSn, at 1.7 and 2.6 times the measured."}, "notes": ["BoltzTraP2 interpolated the bands from 2378 irreducible k-points. The sums over the Fermi surface are at 300 K, without spin–orbit coupling. The plasma frequency is Drude's, unscreened. All electrons are taken to have one mean free path λ, which isn't calculated. Correlations that make electrons heavier are left out."], "values": {"plasma_frequency_eV": 1.93, "rms_fermi_velocity_1e5_m_per_s": 2.93, "resistivity_times_mean_free_path_1e-16_ohm_m2": 41.5, "lowest_plasma_frequency_eV": 1.76, "highest_plasma_frequency_eV": 2.15, "resistivity_times_mean_free_path_along_best_axis_1e-16_ohm_m2": 34.4, "resistivity_times_mean_free_path_along_worst_axis_1e-16_ohm_m2": 49.3}, "structure": {"cell": {"a": 15.725, "b": 4.663, "c": 14.347, "beta": 105.47}, "sites": [["Ba", "2a", 0, 0, 0], ["Ba", "2a", 0.0674, 0, 0.5573], ["Ba", "2a", 0.2839, 0, 0.4094], ["Ba", "2a", 0.3786, 0, 0.7263], ["Ba", "2a", 0.5357, 0, 0.2682], ["Ba", "2a", 0.6886, 0, 0.8256], ["Ba", "2a", 0.7585, 0, 0.1349], ["Pd", "2a", 0.145, 0, 0.2021], ["Ag", "2a", 0.0339, 0, 0.7783], ["Ag", "2a", 0.3334, 0, 0.9711], ["Ag", "2a", 0.7316, 0, 0.582], ["Ag", "2a", 0.9129, 0, 0.3471]], "relaxed_in": "r²SCAN", "starting_structure": "a calculated one from the Alexandria database"}, "ground_state": {"method": "r²SCAN", "program": "dft", "energy_above_hull_meV_per_atom": 64, "magnetic_order": "none"}, "notes_on_the_results": {"notes": ["The plasma frequency is 2.15 eV at 2° from the normal to the ab plane, 1.85 at 2° from a and 1.76 along b, with a root mean square of 1.93. On their own k-mesh, these sums have 0.70 states per eV and atom at the Fermi level.", "The resistivity times λ is 34.4 × 10⁻¹⁶ Ω m² normal to the ab plane, 43.5 along a and 49.3 along b, with a harmonic mean of 41.5."]}, "run_times": {"this_property": ["r²SCAN single point with band energies, 11 runs (12 atoms, 108 k-points): from 33 s (bands at 50 k-points) to 3.1 min (bands at 792 k-points) on 16 vCPUs, summing to 18 min.", "BoltzTraP2, band interpolation and Boltzmann transport, 5 runs (12 atoms, 8 bands): from 2 s (50 irreducible k-points) to 26 s (2,378 irreducible k-points) on 4 vCPUs (AMD EPYC), summing to 36 s.", "Together these used 4.9 vCPU-hours."]}}